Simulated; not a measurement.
{"formula": "Na2W2O7", "space_group": "Cmce", "property": "the electronic and static permittivities, Born charges and optical vibrations at Γ", "method": {"name": "the dielectric response, starting from the crystal as relaxed in r²SCAN+D4", "program": "our DFT code", "run_in": "r²SCAN+D4", "as_run": ["Our DFT code calculated the response to a field by perturbation theory in r²SCAN, and the vibrations at Γ from displacements in r²SCAN+D4, for the relaxed crystal."], "by_quantity": ["birefringence: r²SCAN, of the electrons alone, at long wavelengths; in size", "electronic permittivity: r²SCAN", "refractive index: r²SCAN, of the electrons alone, at long wavelengths"], "in_general": "Perturbation theory gives the electronic permittivity and, except in most magnets, the Born charges. Where it can't take the ground state's functional, another stands in. Harmonic vibrations give the ions' part. Against measurements, r²SCAN's electronic permittivity was typically 5% off (HSE06's 2%), at worst 31% high or 66% low, and the top frequency 3%. Across 120 crystals, r²SCAN's static permittivity was typically 4% off below 20, and 21% above. Our DFT code gives the electrons' response and force constants. A repeat uses VASP. Our own scripts take slopes where runs give only forces or Berry phases, impose symmetry and sum rules, find the modes, and apply Gonze and Lee's formulas."}, "notes": ["Our DFT code calculated the response to a field by perturbation theory in r²SCAN, and the vibrations at Γ from displacements in r²SCAN+D4, for the relaxed crystal."], "values": {"electronic_permittivity": "3.12 (in r²SCAN)", "static_permittivity": 8.5, "refractive_index": "1.766 (in r²SCAN)", "birefringence": "0.2 (in r²SCAN)", "lowest_optical_vibration_at_Γ_in_cm⁻¹": 33, "highest_vibration_at_Γ_without_the_longitudinal_shift_in_cm⁻¹": 988, "highest_vibration_at_Γ_with_the_longitudinal_shift_in_cm⁻¹": 988}, "structure": {"cell": {"a": 7.205, "b": 11.816, "c": 14.652}, "sites": [["Na", "8d", 0.252, 0, 0], ["Na", "8f", 0, 0.1708, 0.344], ["W", "8e", 0.25, 0.4129, 0.25], ["W", "8f", 0, 0.2479, 0.5844], ["O", "8f", 0, 0.1223, 0.0271], ["O", "8f", 0, 0.1254, 0.7817], ["O", "8f", 0, 0.1391, 0.5016], ["O", "16g", 0.2016, 0.0056, 0.3392], ["O", "16g", 0.2029, 0.2346, 0.6554]], "relaxed_in": "r²SCAN+D4", "starting_structure": "a measured one from the Crystallography Open Database"}, "notes_on_the_results": {"notes": ["Electronic permittivity ε∞, with the ions held: 3.50 along a, 2.80 along b and 3.05 along c, with a mean of 3.12. Well below the gap and above the vibrations, the mean gives a refractive index of 1.766, and the birefringence is 0.200.", "Born charges in e, as means over directions, with their range over an element's sites: Na +1.24 to +1.26, W +3.63 to +5.70, O −2.60 to −1.40.", "Static permittivity, with the ions free and the cell held: 12.4 along a, 5.74 along b and 7.47 along c, with a mean of 8.55. Of the 5.43 that the ions add to the mean, 0.89 comes from the vibration at 259 cm⁻¹ (kinetic energy 89% O), 0.74 from that at 602 cm⁻¹ (97% O) and 0.59 from that at 156 cm⁻¹ (69% O and 24% Na). The lowest vibration that adds 0.1 or more is at 77 cm⁻¹ (67% W and 25% O), and adds 0.20. The polar vibrations' mean frequency, weighted by what each adds and taken over inverse squares, is 183 cm⁻¹. That leaves out those under 77 cm⁻¹, which together add only 0.02.", "Optical vibrations at Γ, without the longitudinal shift, run from 33 to 988 cm⁻¹, and number 129. The lowest one's kinetic energy is 76% W and 20% O, and the highest one's 97% O. With the field that a long polar wave brings, the polar vibrations reach 987 cm⁻¹ at most, so the highest frequency is still the 988 of one that isn't polar."]}, "run_times": {"this_calculation": ["Our DFT code, r²SCAN+D4 finite-difference Γ-point phonons with their ground state (44 atoms, 16 k-points): 19 min on 16 vCPUs (AMD EPYC).", "Our DFT code, r²SCAN DFPT permittivity and Born charges with their ground state (44 atoms, 16 k-points, further k-points of its own for the field's response): 27 s on 16 vCPUs (AMD EPYC).", "Together these used 5.2 vCPU-hours."]}}